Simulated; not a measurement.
{"formula": "Mg2NiIr5B2", "space_group": "P4/mbm", "property": "orbital make-up of the electronic states", "method": {"name": "r²SCAN, with Löwdin's projections of the states", "program": "our DFT code", "known_error": "In our tests on 61 crystals, our DFT code and VASP agreed within 0.05 eV on a centre and 1 point on a share nine times in ten, but another choice of orbitals often changes a share by 10 to 60% of itself, and typically moves a centre by 0.1 eV, or by 0.3 for an early metal's d and 0.7 for a metal's p."}, "notes": ["Our DFT code projects the states on free atoms' orbitals, made orthogonal by Löwdin's method, and our own script averages over energy, so counts and shares are approximate.", "A shell's centre is the mean energy of the middle 80% of its filled states, over all its element's atoms, and its marks are the means around their 10% and 90% points. Its count includes its share of the bonds, so a formally empty shell has one too.", "Energies are from the Fermi level, and states are counted down to −12 eV, or −17 for B 2p. A shell may have gaps between its marks, so its centre is a mean and needn't be a level. Weight in a distant band can pull a mark far out, and the centre too.", "Densities of states are of both spins, and are converged to about 5%, except beside narrow peaks and in dips. Those at the Fermi level are averaged over about 0.1 eV, so beside a steep edge they take in its tail.", "The rest of the states lies in shells that aren't named, such as most elements' outer s, or in no orbital, as between the atoms. Most metals' empty p shells aren't projected on, so their neighbours' counts and shares take in part of that weight.", "These states are calculated without spin–orbit coupling, which would split Ir 5d.", "The remaining notes are on the crystal's structure and ground state.", "r²SCAN can give a metal moments that are too large, or that the real one lacks, and can choose the wrong order."], "caution": "The crystal's structure or ground state is in some doubt; see the notes after the results.", "values": {"filled_shells": {"Ni 3d": {"electrons_per_atom": 8.6, "centre_eV": -2.25, "lower_mark_eV": -4.4, "upper_mark_eV": -0.6}, "Ir 5d": {"electrons_per_atom": 8.1, "centre_eV": -3.23, "lower_mark_eV": -6.3, "upper_mark_eV": -0.9}, "B 2p": {"electrons_per_atom": 2.7, "centre_eV": -5.35, "lower_mark_eV": -7.8, "upper_mark_eV": -1.7}}, "states_at_the_fermi_level_per_eV_per_atom": 0.37, "mean_states_per_eV_per_atom_in_ranges_from_the_fermi_level": {"−1.5 to 0 eV": 0.9, "−0.3 to 0 eV": 0.42, "0 to 0.3 eV": 0.38, "0 to 1.5 eV": 0.32}, "shares_at_the_fermi_level_percent": {"Ir 5d": 54, "Ni 3d": 22, "B 2p": 9, "the rest": 15}, "states_at_the_fermi_level_per_eV_per_atom_of_its_element": {"Ni 3d": 0.8, "Ir 5d": 0.4, "B 2p": 0.16}}, "structure": {"cell": {"a": 9.326, "c": 2.904}, "sites": [["Mg", "4g", 0.1765, 0.6765, 0], ["Ni", "2a", 0, 0, 0], ["Ir", "2c", 0, 0.5, 0.5], ["Ir", "8j", 0.071, 0.2128, 0.5], ["B", "4g", 0.3729, 0.8729, 0]], "relaxed_in": "r²SCAN", "starting_structure": "a calculated one from the Materials Project"}, "ground_state": {"method": "r²SCAN", "program": "our DFT code", "energy_above_hull_meV_per_atom": 0, "magnetic_order": "antiferromagnetic", "kind_of_order_is_decided_in_this_method": false}, "notes_on_the_results": {"notes": ["Within 1.5 eV of the Fermi level the density of states, per eV and atom and averaged over about 0.1 eV, is highest (1.27) at the lower end of that range. Within 1.5 eV of the Fermi level it is lowest (0.22) at +1.00 eV.", "The remaining notes are on the crystal's structure and ground state.", "The magnetic order is undecided, since the lowest states are too close to rank with confidence."]}, "run_times": {"this_property": ["Our DFT code, r²SCAN single point with density of states (40 atoms, 108 k-points, 575-point k-mesh for the density of states, spin-polarised): 4.6 min on 16 vCPUs (AMD EPYC)."]}}